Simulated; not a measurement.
{"formula": "BaLaGa4", "space_group": "Immm", "property": "relaxed structure and formation energy", "method": {"name": "r²SCAN", "program": "dft", "known_error": "On alloys and other crystals with few anions or none in our tests, it missed measured formation enthalpies by 0.05 eV per atom and volumes by 1.5% on average. Its competing phases and elements may have used any of our builds. Put on one zero, their energies agreed within 0.13 meV per atom in nine of ten, but about one magnetic run in fifty ended in another state."}, "notes": ["A learned potential took the relaxation's first steps, and DFT finished it. No distortion of lower symmetry was looked for, except any that an order of spins or orbitals brings, so the crystal may be unstable against one.", "The hull is built from a list of measured and predicted phases of these elements, in the same method. Most of those were relaxed by a learned potential and then loosely by DFT, which in a few left the potential's cell as it was.", "The states at the Fermi level are averaged over about 0.1 eV.", "Our list of phases has no other structure of this formula, so none was compared."], "structure": {"cell": {"a": 4.317, "b": 7.62, "c": 9.55}, "sites": [["Ba", "2a", 0, 0, 0], ["La", "2c", 0.5, 0.5, 0], ["Ga", "8l", 0, 0.333, 0.2369]], "relaxed_in": "r²SCAN", "before_relaxation": {"source": "a calculated one from the Alexandria database", "space_group": "Immm", "cell": {"a": 4.333, "b": 7.734, "c": 9.506}, "sites": [["Ba", "2a", 0, 0, 0], ["La", "2c", 0.5, 0.5, 0], ["Ga", "8l", 0, 0.3329, 0.2317]]}}, "values": {"formation_energy_eV_per_atom": -0.651, "energy_above_hull_meV_per_atom": 47, "cohesive_energy_eV_per_atom": 3.54, "band_gap_eV": 0.0, "states_at_fermi_level_per_eV_per_atom": 0.51, "unenhanced_sommerfeld_coefficient_mJ_per_K2_per_mol_of_atoms": 1.21, "density_g_per_cm3": 5.87, "volume_Å3_per_atom": 26.18, "magnetic_order": "none", "dimensions_of_bonding": 3, "is_polar": false, "nearest_neighbours_Å": {"Ga–Ga": 2.51, "La–Ga": 3.38, "Ba–Ga": 3.4}, "neighbours": {"Ba": "12 Ga (4 at 3.40 and 8 at 3.55 Å) and 2 Ba at 4.32 Å", "La": "12 Ga (8 at 3.38 and 4 at 3.57 Å)", "Ga": "3 Ga (2 at 2.51 and 1 at 2.54 Å), 3 La (2 at 3.38 and 1 at 3.57 Å) and 3 Ba (1 at 3.40 and 2 at 3.55 Å)"}, "lowest_mixture_of_other_formulas": [{"formula": "BaGa2", "space_group": "P6/mmm", "share_of_atoms": 0.5, "formation_energy_eV_per_atom": -0.577, "structure_is_from": "the Materials Project"}, {"formula": "LaGa2", "space_group": "P6/mmm", "share_of_atoms": 0.5, "formation_energy_eV_per_atom": -0.819, "structure_is_from": "the Materials Project"}], "energy_above_that_mixture_meV_per_atom": 47}, "notes_on_the_results": {"notes": ["The formation energy is relative to bcc Ba, double hcp La and α-Ga.", "No lower state came from starting with parallel or opposed spins."]}, "run_times": {"relaxation_and_ground_state": ["The learned potential PET-MAD, first guess at the structure, which DFT may not use (6 atoms): 10 s on 4 vCPUs (AMD EPYC).", "r²SCAN single point, 5 runs (6 atoms): from 7 s (256 k-points, light settings) to 38 s (256 k-points, spin-polarised, light settings) on 4 vCPUs (Intel Xeon), summing to 84 s.", "r²SCAN single point, 3 runs (12 atoms, 128 k-points, spin-polarised, light settings): 7 to 19 s each on 16 vCPUs (Intel Xeon), summing to 41 s.", "r²SCAN relaxation (6 atoms, 288 k-points, 7 steps): 7 s on 16 vCPUs (Intel Xeon).", "r²SCAN single point with band energies (6 atoms, 288 k-points, bands at 244 k-points): 14 s on 16 vCPUs (Intel Xeon).", "Together these used 23 vCPU-minutes."]}}